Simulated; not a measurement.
{"formula": "K3CeAc2Se6", "space_group": "C2/m", "property": "orbital make-up of the electronic states", "method": {"name": "r²SCAN+rVV10, with Löwdin's projections of the states", "program": "our DFT code", "known_error": "In our tests on 61 crystals, our DFT code and VASP agreed within 0.05 eV on a centre and 1 point on a share nine times in ten, but another choice of orbitals often changes a share by 10 to 60% of itself, and typically moves a centre by 0.1 eV, or by 0.3 for an early metal's d and 0.7 for a metal's p."}, "notes": ["Our DFT code projects the states on free atoms' orbitals, made orthogonal by Löwdin's method, and our own script averages over energy, so counts and shares are approximate.", "A shell's centre is the mean energy of the middle 80% of its filled states, over all its element's atoms, and its marks are the means around their 10% and 90% points. Its count includes its share of the bonds, so a formally empty shell has one too.", "Energies are from the valence-band top, and states are counted down to −12 eV, or −17 for K 3p, Ce 5d, Ac 6d and Se 4p. A shell may have gaps between its marks, so its centre is a mean and needn't be a level. Weight in a distant band can pull a mark far out, and the centre too.", "The shares of the highest filled and the lowest empty state are means over any states that are degenerate with them. Those within 0.3 eV can differ, since a flatter band nearby can outweigh that state.", "The rest of the states lies in shells that aren't named, such as most elements' outer s, or in no orbital, as between the atoms. Most metals' empty p shells aren't projected on, so their neighbours' counts and shares take in part of that weight.", "The d shells of Ce and Ac are wide enough to take in part of the neighbours' states, so their weight in the filled states can be too high.", "The f shell of Ac is empty in the free atom, so its count is mixed in from other states, and its weight in the filled states depends much on the projection.", "These states are calculated without spin–orbit coupling, which would split Ce 4f and Se 4p.", "The remaining notes are on the crystal's structure and ground state.", "r²SCAN leaves the 4f electron of trivalent Ce at the Fermi level, which can make an insulator a metal. A partly filled 4f shell has several states in r²SCAN, and a calculation can end in one that is up to 0.1 eV per atom above the lowest.", "r²SCAN+rVV10 can choose the wrong magnetic order, or give one to a crystal that really has none."], "caution": "The crystal's structure or ground state is in some doubt; see the notes after the results.", "values": {"filled_shells": {"K 3p": {"electrons_per_atom": 6.0, "centre_eV": -14.2, "lower_mark_eV": -14.3, "upper_mark_eV": -14.1}, "Ce 5d": {"electrons_per_atom": 1.7, "centre_eV": null, "lower_mark_eV": null, "upper_mark_eV": -2.2}, "Ce 4f": {"electrons_per_atom": 1.2, "centre_eV": -0.21, "lower_mark_eV": -1.9, "upper_mark_eV": 0.0}, "Ac 6d": {"electrons_per_atom": 1.8, "centre_eV": null, "lower_mark_eV": null, "upper_mark_eV": -2.2}, "Ac 5f": {"electrons_per_atom": 0.4, "centre_eV": -2.25, "lower_mark_eV": -3.3, "upper_mark_eV": -1.7}, "Se 4p": {"electrons_per_atom": 4.8, "centre_eV": -2.47, "lower_mark_eV": -3.4, "upper_mark_eV": -1.8}}, "shares_within_0.3_eV_of_the_valence_band_top_percent": {"Ce 4f": 99}, "shares_within_0.3_eV_of_the_conduction_band_bottom_percent": {"Ce 4f": 88, "Ac 6d": 5, "Se 4p": 3, "Ce 5d": 1, "Ac 5f": 1, "the rest": 2}, "shares_of_the_highest_filled_state_percent": {"Ce 4f": 100}, "shares_of_the_lowest_empty_state_percent": {"Ce 4f": 89, "Ac 6d": 7, "Se 4p": 1, "Ac 5f": 1, "the rest": 2}, "other_spins_edge_below_the_valence_band_top_eV": 1.52, "other_spins_edge_above_the_conduction_band_bottom_eV": 0.18, "top_and_bottom_have_opposite_spins": false}, "structure": {"cell": {"a": 7.779, "b": 13.476, "c": 7.991, "beta": 108.99}, "sites": [["K", "2a", 0, 0, 0], ["K", "4g", 0, 0.3326, 0], ["Ce", "2d", 0, 0.5, 0.5], ["Ac", "4h", 0, 0.1666, 0.5], ["Se", "4i", 0.2498, 0, 0.7189], ["Se", "8j", 0.2352, 0.3381, 0.7197]], "relaxed_in": "r²SCAN+rVV10", "starting_structure": "a calculated one from the Alexandria database"}, "ground_state": {"method": "r²SCAN+rVV10", "program": "our DFT code", "energy_above_hull_meV_per_atom": 3, "magnetic_order": "ferromagnetic", "kind_of_order_is_decided_in_this_method": false}, "notes_on_the_results": {"notes": ["Part of Ce 5d lies far down, among the s bands, which pull its lower mark down to −11.3 eV, and can pull its centre too, which comes out at −3.54 eV, so neither is given as a value.", "Part of Ac 6d lies far down, among the s bands, which pull its lower mark down to −12.5 eV, and can pull its centre too, which comes out at −4.04 eV, so neither is given as a value.", "The highest energy at which K 3p holds most of the states is −14.13 eV, and the next band begins 1.15 eV above that.", "The remaining notes are on the crystal's structure and ground state.", "The magnetic order is undecided, since the lowest states are too close to rank with confidence. The spins lie 7.8 Å or more apart and hardly couple, so they would be paramagnetic at all but the lowest temperatures.", "Beside the open 4f shell of trivalent Ce, the gap in r²SCAN+rVV10 usually opens at the 4f levels, and one of this size was typically a third of HSE06's in our tests."]}, "run_times": {"this_property": ["Our DFT code, r²SCAN+rVV10 single point with density of states (12 atoms, 4×4×4 k-mesh, 648-point k-mesh for the density of states, spin-polarised): 3.1 min on 16 vCPUs (Intel Xeon)."]}}